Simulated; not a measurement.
{"formula": "Fe7Co2", "space_group": "P-3m1", "property": "plasma frequency and Fermi velocity", "method": {"name": "r²SCAN", "program": "The DFT code and BoltzTraP2 26.3.1", "known_error": "In our tests on 28 metals, its plasma frequencies missed the measured ones by 13% in the median and were mostly too high, most of all in the magnets Fe and FeSn, at 1.7 and 2.6 times the measured."}, "notes": ["BoltzTraP2 interpolated the bands from 1700 irreducible k-points. The sums over the Fermi surface are at 300 K, without spin–orbit coupling. The plasma frequency is Drude's, unscreened. All electrons are taken to have one mean free path λ, which isn't calculated. Correlations that make electrons heavier are left out.", "These are the figures of the magnetic order that is given, and can change much with that order.", "The remaining notes are on the crystal's structure and ground state.", "r²SCAN puts the magnetic metals Cr, Fe and Co too low in energy beside many of their compounds, so one that has been made can seem unstable, most of all where that element is among its competing phases.", "r²SCAN can give a metal moments that are too large, or that the real one lacks, and can choose the wrong order."], "structure": {"cell": {"a": 4.012, "c": 7.4}, "sites": [["Fe", "1a", 0, 0, 0], ["Fe", "2c", 0, 0, 0.3305], ["Fe", "2d", "1/3", "2/3", 0.1106], ["Fe", "2d", "1/3", "2/3", 0.4495], ["Co", "2d", "1/3", "2/3", 0.778]], "relaxed_in": "r²SCAN", "starting_structure": "a calculated one from the Open Quantum Materials Database"}, "values": {"plasma_frequency_eV": 5.83, "rms_fermi_velocity_1e5_m_per_s": 6.79, "resistivity_times_mean_free_path_1e-16_ohm_m2": 11.5, "lowest_plasma_frequency_eV": 5.8, "highest_plasma_frequency_eV": 5.84, "resistivity_times_mean_free_path_along_best_axis_1e-16_ohm_m2": 11.1, "resistivity_times_mean_free_path_along_worst_axis_1e-16_ohm_m2": 12.1, "spin_polarisation_of_current_percent": 68}, "ground_state": {"method": "r²SCAN", "program": "dft", "energy_above_hull_meV_per_atom": 11, "magnetic_order": "ferromagnetic"}, "notes_on_the_results": {"notes": ["The plasma frequency is 5.84 eV in the ab plane and 5.80 along c, with a root mean square of 5.83.", "The resistivity times λ is 11.1 × 10⁻¹⁶ Ω m² in the ab plane and 12.1 along c, with a harmonic mean of 11.5.", "The mean plasma frequency is 5.35 eV for the majority spin and 2.32 eV for the minority spin, which add in squares. In these sums the two spins have 0.13 and 0.19 states per eV and atom, with root-mean-square velocities of 9.84 and 3.50 × 10⁵ m/s. With one relaxation time, the current's spin polarisation is 68%, in favour of the majority spin."]}, "run_times": {"this_property": ["r²SCAN single point with band energies, 12 runs (9 atoms, 1,029 k-points, spin-polarised): from 13 s (bands at 101 k-points) to 44 s (bands at 340 k-points) on 16 vCPUs, summing to 4.6 min.", "BoltzTraP2, band interpolation and Boltzmann transport, 4 runs (9 atoms, 12 bands): from 24 s (234 irreducible k-points) to 43 s (1,700 irreducible k-points) on 4 vCPUs (AMD EPYC), summing to 2.0 min.", "Together these used 81 vCPU-minutes."]}}